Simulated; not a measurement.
{"series": "Wet etching of SiH(GeH₃)₂–OH, with 3 further water molecules", "what_changes": "the etchant", "about": "These values are gathered from the members' own records, and the series may have further members that aren't given here. A pair of members is compared in the methods that have both. The methods disagree on it if two put it in opposite orders, each by more than any stated margin, and it's otherwise too close to tell if one is within that margin. Signs are counted likewise. A percentage is null where the mean size is within the margin. Agreement between methods doesn't show that they're right.", "quantities": [{"quantity": "the free-energy barrier at 25 °C, in kJ/mol, as the largest rise from the separate reactants, their complex or an intermediate", "methods_and_checks": ["Each cluster is a free molecule, whose name gives the bond that breaks after a dash, or as atoms 1 and 2 of its SMILES, and one step's rate isn't a film's etch rate. The functionals' values are def2-TZVPD single points by PySCF 2.15.1, in SMD water unless another continuum is named, on B3LYP-D4's structures, which a learned potential proposed, and with B3LYP-D4's vibrations. Any CCSD(T) is Psi4 1.11's DLPNO, with MP2's correction to the basis limit and ωB97M-V's solvation. The separate reactants are the cluster alone, and the etchant with its waters, each at 1 mol/L but for water, which is pure. Every method's barrier is along the path whose top is the lowest found by ωB97M-V, though it may start from a minimum beside that path, and every method's highest free energy is on that same path, which needn't be the lowest by the other methods. These calculations missed their check against measurements. ωB97M-V's barriers are 13 kJ/mol (17%) off on average for molecules in water, and order 49 of 53 clearly different pairs rightly, but its differences are about as far off as the measured ones are large. Against films' etch rates it's 27 kJ/mol (30%) off for Si, Ge and their compounds, and 44 (54%) too low for metals' oxides. It orders only 24 of 35 clear pairs of films rightly, and wrongly makes nitride faster than silica in dilute HF, and Ge slower than Si in H₂O₂.", {"for": ["OH⁻", "H₃O⁺ (hydrolysis)", "water, helped by H₃PO₄"], "about": "Water's own path also runs in such a bath, so a barrier above water's doesn't mean that this etchant slows the step."}, {"for": ["H₃O⁺ (hydrolysis)"], "about": "H₃O⁺ has to stay beside the bond, and one of its own few waters attacks, so its barrier is probably higher than in a bath. "}, {"for": ["HF with H₃O⁺"], "about": "The etchant's parts start together, and the cost of bringing them together from a dilute bath is left out."}], "members": [{"member": "water", "note": "Associative.", "ωB97M-V": 90.1, "PBE0-D3(BJ)": 82.4, "r²SCAN-D4": 76.9, "LC-ωPBE-D3(BJ)": 96.3, "ωB97M-V in C-PCM": 97.3}, {"member": "OH⁻", "note": "Associative.", "ωB97M-V": 54.6, "PBE0-D3(BJ)": 61.7, "r²SCAN-D4": 56.9, "LC-ωPBE-D3(BJ)": 58.5, "ωB97M-V in C-PCM": 51.7}, {"member": "H₃O⁺ (hydrolysis)", "note": "Associative. Its record lists a doubt.", "PBE0-D3(BJ)": 55.8, "r²SCAN-D4": 55.7, "LC-ωPBE-D3(BJ)": 54.5, "ωB97M-V in C-PCM": 52.6}, {"member": "HF", "note": "Associative.", "ωB97M-V": 57.5, "PBE0-D3(BJ)": 57.1, "r²SCAN-D4": 49.9, "LC-ωPBE-D3(BJ)": 60.3, "ωB97M-V in C-PCM": 66.5}, {"member": "F⁻", "note": "Associative. Its record lists a doubt.", "ωB97M-V": 88.6, "PBE0-D3(BJ)": 90.3, "r²SCAN-D4": 82.9, "LC-ωPBE-D3(BJ)": 96.1, "ωB97M-V in C-PCM": 85.2}, {"member": "HF₂⁻", "note": "Associative.", "ωB97M-V": 62.0, "PBE0-D3(BJ)": 64.5, "r²SCAN-D4": 52.9, "LC-ωPBE-D3(BJ)": 72.1, "ωB97M-V in C-PCM": 54.4}, {"member": "HF with H₃O⁺", "note": "Associative. Its zero leaves out the coming together of HF and H₃O⁺ from a dilute bath, whose free energy is +21 kJ/mol by ωB97M-V at 1 mol/L, from three waters round each.", "ωB97M-V": 43.8, "PBE0-D3(BJ)": 47.6, "r²SCAN-D4": 48.3, "LC-ωPBE-D3(BJ)": 44.1}, {"member": "H₃PO₄", "note": "Direct.", "ωB97M-V": 56.8, "PBE0-D3(BJ)": 57.0, "r²SCAN-D4": 56.3, "LC-ωPBE-D3(BJ)": 53.3, "ωB97M-V in C-PCM": 57.5}, {"member": "water, helped by H₃PO₄", "note": "Associative.", "ωB97M-V": 66.7, "PBE0-D3(BJ)": 69.2, "r²SCAN-D4": 70.0, "LC-ωPBE-D3(BJ)": 62.8, "ωB97M-V in C-PCM": 74.8}]}, {"quantity": "the path's highest free energy above the separate reactants at 25 °C, in kJ/mol", "methods_and_checks": ["Each cluster is a free molecule, whose name gives the bond that breaks after a dash, or as atoms 1 and 2 of its SMILES, and one step's rate isn't a film's etch rate. The functionals' values are def2-TZVPD single points by PySCF 2.15.1, in SMD water unless another continuum is named, on B3LYP-D4's structures, which a learned potential proposed, and with B3LYP-D4's vibrations. Any CCSD(T) is Psi4 1.11's DLPNO, with MP2's correction to the basis limit and ωB97M-V's solvation. The separate reactants are the cluster alone, and the etchant with its waters, each at 1 mol/L but for water, which is pure. Every method's barrier is along the path whose top is the lowest found by ωB97M-V, though it may start from a minimum beside that path, and every method's highest free energy is on that same path, which needn't be the lowest by the other methods. These calculations missed their check against measurements. ωB97M-V's barriers are 13 kJ/mol (17%) off on average for molecules in water, and order 49 of 53 clearly different pairs rightly, but its differences are about as far off as the measured ones are large. Against films' etch rates it's 27 kJ/mol (30%) off for Si, Ge and their compounds, and 44 (54%) too low for metals' oxides. It orders only 24 of 35 clear pairs of films rightly, and wrongly makes nitride faster than silica in dilute HF, and Ge slower than Si in H₂O₂.", {"for": ["OH⁻", "H₃O⁺ (hydrolysis)", "water, helped by H₃PO₄"], "about": "Water's own path also runs in such a bath, so a barrier above water's doesn't mean that this etchant slows the step."}, {"for": ["H₃O⁺ (hydrolysis)"], "about": "H₃O⁺ has to stay beside the bond, and one of its own few waters attacks, so its barrier is probably higher than in a bath. "}, {"for": ["HF with H₃O⁺"], "about": "The etchant's parts start together, and the cost of bringing them together from a dilute bath is left out."}], "members": [{"member": "water", "ωB97M-V": 90.1, "PBE0-D3(BJ)": 82.4, "r²SCAN-D4": 76.9, "LC-ωPBE-D3(BJ)": 96.3, "ωB97M-V in C-PCM": 97.3}, {"member": "OH⁻", "ωB97M-V": 37.5, "PBE0-D3(BJ)": 42.8, "r²SCAN-D4": 35.0, "LC-ωPBE-D3(BJ)": 45.0, "ωB97M-V in C-PCM": 32.1}, {"member": "H₃O⁺ (hydrolysis)", "PBE0-D3(BJ)": 55.8, "r²SCAN-D4": 55.7, "LC-ωPBE-D3(BJ)": 54.5, "ωB97M-V in C-PCM": 52.6}, {"member": "HF", "ωB97M-V": 57.5, "PBE0-D3(BJ)": 57.1, "r²SCAN-D4": 49.9, "LC-ωPBE-D3(BJ)": 60.3, "ωB97M-V in C-PCM": 66.5}, {"member": "F⁻", "ωB97M-V": 88.6, "PBE0-D3(BJ)": 90.3, "r²SCAN-D4": 82.9, "LC-ωPBE-D3(BJ)": 96.1, "ωB97M-V in C-PCM": 85.2}, {"member": "HF₂⁻", "ωB97M-V": 62.0, "PBE0-D3(BJ)": 64.5, "r²SCAN-D4": 52.9, "LC-ωPBE-D3(BJ)": 72.1, "ωB97M-V in C-PCM": 54.4}, {"member": "HF with H₃O⁺", "ωB97M-V": 43.8, "PBE0-D3(BJ)": 47.6, "r²SCAN-D4": 48.3, "LC-ωPBE-D3(BJ)": 44.1}, {"member": "H₃PO₄", "ωB97M-V": 56.8, "PBE0-D3(BJ)": 57.0, "r²SCAN-D4": 56.3, "LC-ωPBE-D3(BJ)": 53.3, "ωB97M-V in C-PCM": 57.5}, {"member": "water, helped by H₃PO₄", "ωB97M-V": 66.7, "PBE0-D3(BJ)": 69.2, "r²SCAN-D4": 70.0, "LC-ωPBE-D3(BJ)": 62.8, "ωB97M-V in C-PCM": 74.8}]}, {"quantity": "the free energy of the whole reaction with the neutral reagent, between separate molecules with no explicit water at 25 °C, in kJ/mol", "methods_and_checks": ["Each cluster is a free molecule, whose name gives the bond that breaks after a dash, or as atoms 1 and 2 of its SMILES, and one step's rate isn't a film's etch rate. The functionals' values are def2-TZVPD single points by PySCF 2.15.1, in SMD water unless another continuum is named, on B3LYP-D4's structures, which a learned potential proposed, and with B3LYP-D4's vibrations. Any CCSD(T) is Psi4 1.11's DLPNO, with MP2's correction to the basis limit and ωB97M-V's solvation. The separate reactants are the cluster alone, and the etchant with its waters, each at 1 mol/L but for water, which is pure.", "Against eight measured equilibria, ωB97M-V's net reactions are 28 kJ/mol (109%) too favourable for the four in which HF replaces a borate's OH, and 6 (47%) off on average for the rest.", {"for": ["HF"], "about": "Against the NBS tables (Wagman et al., J. Phys. Chem. Ref. Data 11, Suppl. 2, 1982), ωB97M-V in SMD hydrates a lone HF 14 kJ/mol (43%) too weakly, and a water 4 kJ/mol (16%) too strongly, which by itself makes the side with HF too high."}], "members": [{"member": "HF", "ωB97M-V": -32.8, "PBE0-D3(BJ)": -29.9, "r²SCAN-D4": -32.7, "LC-ωPBE-D3(BJ)": -31.3, "CCSD(T)": -31.8, "ωB97M-V in C-PCM": -28.2}, {"member": "H₃PO₄", "ωB97M-V": 3.0, "PBE0-D3(BJ)": 2.7, "r²SCAN-D4": 7.5, "LC-ωPBE-D3(BJ)": -1.7, "CCSD(T)": 1.6, "ωB97M-V in C-PCM": 12.2}], "agreement": {"margin": 4.0, "all methods": {"on_each_member's_sign": {"agree": 1, "disagree": 0, "too_close_to_tell": 1}, "on_each_pair's_order": {"agree": 1, "disagree": 0}}, "PBE0-D3(BJ) against ωB97M-V": {"on_each_member's_sign": {"agree": 1, "disagree": 0, "too_close_to_tell": 1}, "on_each_pair's_order": {"agree": 1, "disagree": 0}, "mean_difference": 1.3, "mean_absolute_difference_as_percent_of_the_mean_size": 8.9, "mean_absolute_difference_in_changes_between_members_as_percent_of_their_mean_size": 8.9}, "r²SCAN-D4 against ωB97M-V": {"on_each_member's_sign": {"agree": 1, "disagree": 0, "too_close_to_tell": 1}, "on_each_pair's_order": {"agree": 1, "disagree": 0}, "mean_difference": 2.3, "mean_absolute_difference_as_percent_of_the_mean_size": 12.8, "mean_absolute_difference_in_changes_between_members_as_percent_of_their_mean_size": 12.3}, "LC-ωPBE-D3(BJ) against ωB97M-V": {"on_each_member's_sign": {"agree": 1, "disagree": 0, "too_close_to_tell": 1}, "on_each_pair's_order": {"agree": 1, "disagree": 0}, "mean_difference": -1.6, "mean_absolute_difference_as_percent_of_the_mean_size": 17.3, "mean_absolute_difference_in_changes_between_members_as_percent_of_their_mean_size": 17.3}, "CCSD(T) against ωB97M-V": {"on_each_member's_sign": {"agree": 1, "disagree": 0, "too_close_to_tell": 1}, "on_each_pair's_order": {"agree": 1, "disagree": 0}, "mean_difference": -0.2, "mean_absolute_difference_as_percent_of_the_mean_size": 6.7, "mean_absolute_difference_in_changes_between_members_as_percent_of_their_mean_size": 6.7}, "ωB97M-V in C-PCM against ωB97M-V": {"on_each_member's_sign": {"agree": 1, "disagree": 0, "too_close_to_tell": 1}, "on_each_pair's_order": {"agree": 1, "disagree": 0}, "mean_difference": 6.9, "mean_absolute_difference_as_percent_of_the_mean_size": 38.5, "mean_absolute_difference_in_changes_between_members_as_percent_of_their_mean_size": 12.8}}}]}